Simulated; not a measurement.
{"formula": "Ca2LaNbO6", "space_group": "Pc", "property": "point defect", "of": {"defect": "La vacancy"}, "method": {"name": "HSE06 supercell at one k-point, with the atoms held where r²SCAN left them after a search in PBEsol, and corrected for its size", "program": "VASP 6.6.1, with our DFT code for the band gap and the permittivities, and pydefect 0.10.1 for the correction"}, "notes": ["Charges from +3 to −3 were calculated, in a supercell of 80 atoms whose images lie 11.3 Å apart. There, at one mean-value k-point, away from Γ, VASP relaxed 58 defect structures with PBEsol, and then, with r²SCAN, the best at each charge that the defect held. A relaxation stops, often at its first step in the second functional, once it is predicted to gain under 4 meV more in the first or 8 meV in the second, and that gain is counted. One that runs out of steps may have up to 50 meV left. The size correction (after Kumagai and Oba) uses a static permittivity of 25 to 46 by axis.", "Only the nearest neighbours are listed, so longer bonds may be left out.", "The remaining notes are on the crystal's structure and ground state.", "In a wide-gap oxide of Ti, V, Nb, Ta, Mo or W, the gap in r²SCAN is typically 0 to 15% below the measured edge of absorption, by our tests."], "caution": "Some of these results are doubtful; see the notes after them.", "values": {"host_band_gap_eV": 5.1, "stable_charges": null, "transition_levels": [{"charges": "+3/+2", "above_valence_band_eV": 0.22, "below_conduction_band_eV": 4.89}, {"charges": "+2/+1", "above_valence_band_eV": 0.96, "below_conduction_band_eV": 4.14}, {"charges": "+1/0", "above_valence_band_eV": 1.49, "below_conduction_band_eV": 3.61}, {"charges": "0/-3", "above_valence_band_eV": null, "below_conduction_band_eV": null}]}, "structure": {"cell": {"a": 5.658, "b": 5.903, "c": 9.924, "beta": 124.66}, "sites": [["Ca", "2a", 0, 0.1942, 0], ["Ca", "2a", 0.2284, 0.2478, 0.7461], ["La", "2a", 0.461, 0.3036, 0.4913], ["Nb", "2a", 0.7265, 0.2474, 0.2437], ["O", "2a", 0.0674, 0.0676, 0.2998], ["O", "2a", 0.3893, 0.4273, 0.1934], ["O", "2a", 0.4823, 0.0314, 0.6762], ["O", "2a", 0.617, 0.2978, 0.0165], ["O", "2a", 0.8454, 0.1949, 0.4751], ["O", "2a", 0.9694, 0.4706, 0.8139]], "relaxed_in": "r²SCAN", "starting_structure": "a guess, made by putting other elements into another crystal's structure, and relaxing or resizing it with learned potentials"}, "ground_state": {"method": "r²SCAN", "program": "our DFT code", "energy_above_hull_meV_per_atom": 0, "magnetic_order": "none"}, "notes_on_the_results": {"notes": ["VASP then ran HSE06 on eight of the defect's structures and on the perfect cell, with the atoms held. Those are the states that were stable in r²SCAN or might become so, and the hybrid hasn't tested any other charge. The valence-band top is the perfect cell's highest level, moved by r²SCAN's step from its k-point to the true top, and the gap of 5.1 eV is HSE06's by our DFT code.", "The study in r²SCAN has these doubts. The closed shell at a charge of −1 came out unstable beside a stable open one, from whose structure it wasn't started. So a lower form or spin of it may have been missed, and its energy and levels aren't settled. With the Fermi level at the valence-band top, Ca on La's site and a distant vacancy of Ca together may cost less, so there this vacancy may turn into such a pair. The hybrid ran only on its structures, so a level beside a charge of −1 isn't settled here either.", "A hybrid can put a charge's structures and spins in another order than r²SCAN does, and tends to favour bonds between anions. So any other one that r²SCAN had relaxed was to be repeated too, if by r²SCAN's differences of energy it would come within 0.2 eV of being stable in HSE06, or within 0.8 eV where it has more such bonds than r²SCAN's choice. None came so near.", "As the Fermi level rises through the gap, the defect's charge seems to go from +3 to +2, then +1, then 0, then −3. (+3/+2) lies 0.22 eV above the valence-band top and 4.89 eV below the conduction-band bottom. (+2/+1) lies 0.96 eV above the valence-band top and 4.14 eV below the conduction-band bottom. (+1/0) lies 1.49 eV above the valence-band top and 3.61 eV below the conduction-band bottom. (0/−3) isn't settled, and came out 1.71 eV above the valence-band top and 3.39 eV below the conduction-band bottom. It takes more than one electron at once (negative U), and there the charge −1 lies 0.16 eV higher and −2 lies 0.35 eV higher.", "At a charge of −3, its 7 nearest O (at first 2.36 to 2.84 Å away) move by 0.1 to 0.3 Å outwards. At a charge of 0, with one unpaired electron and 94% of the atoms' spin on two O, one O atom nearby moves 1.0 Å, and then has 1 O at 1.34 Å, while 2 other O atoms move 0.6 to 0.7 Å. At a charge of +1, one O atom nearby moves 2.7 Å, into the empty site, and then has 2 O at 1.47 Å. At a charge of +2, with one unpaired electron and 92% of the atoms' spin on three O, one O atom nearby moves 2.7 Å, into the empty site, and then has 2 O at 1.36 Å. At a charge of +3, one O atom nearby moves 2.7 Å, into the empty site, and then has 2 O at 1.47 Å, and 5 atoms have between them formed 3 O–O bonds of 1.46 to 1.50 Å.", "At a charge of +3, HSE06 leaves a force of 1.3 eV/Å, net of any in the perfect cell, on an atom, so that state might gain up to some tenths of an eV by relaxing.", "Where this defect's charge is +3, +2 or +1, an atom has left its site, or a carrier lies some way off, so the defect has no clear centre. The size correction's point charge is then put at whichever of several places, among the defect's parts, makes the correction largest. One point charge describes so extended a defect only roughly, so those energies and their levels are less sure.", "At a charge of +2 and 0 at least one starting structure didn't settle, or rearranged the whole cell, and is left out. At a charge of −1 or above, the vacancy's holes can bond the anions around it in many ways. So further starting structures brought those anions together, or moved one towards the empty site. The most promising new structures, if any, were also relaxed in r²SCAN, and count where it finds them clearly lower. A still lower one isn't ruled out. That near the valence-band top, and at so high a charge, (+3/+2) may not lie in the gap at all, given the error of the correction for the cell's size.", "In the study in r²SCAN, the last hole at a charge of +3 is bound hardly more deeply, if at all, than one that traps itself in the perfect crystal, which gains 0.72 eV with its self-interaction avoided. So it may belong or pass to the host, and that charge may not be stable. In such a compound of Nb, HSE06's gap may be too wide as well as too narrow, and the levels' depths err with it."], "on_the_method": {"known_error": "This sort of defect wasn't checked systematically, but donors' levels deeper than 0.1 eV were 0.3 eV from measured ones on average, and anion vacancies' 0.5 eV."}}, "run_times": {"this_property": ["Our DFT code, r²SCAN single point (20 atoms, 36 k-points): 14 s on 4 vCPUs (AMD EPYC).", "Our DFT code, HSE06 single point with band energies (20 atoms, 24 k-points, bands at 3 k-points): 99 s on 16 vCPUs (AMD EPYC).", "Our DFT code, r²SCAN single point with band energies (20 atoms, 80 k-points, bands at 4 k-points): 27 s on 4 vCPUs (AMD EPYC).", "Our DFT code, r²SCAN DFPT Γ-point phonons, permittivity and Born charges with their ground state (20 atoms, 36 k-points, further k-points of its own for the field's response): 48 s on 16 vCPUs (AMD EPYC).", "pydefect, finite-size charge corrections, 78 runs: 2 to 5 s each on 4 vCPUs, summing to 3.5 min.", "Its runs, timed or not, include those on the perfect crystal, and the semilocal search for the defect's structures."]}}